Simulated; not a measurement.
{"formula": "C18H11F", "space_group": "P2_1", "property": "band gap", "method": {"name": "HSE06, without phonons or spin–orbit coupling, but for the values that name the coupling", "program": "dft", "known_error": ""}, "notes": ["HSE06's band edges were sought on its k-mesh, at points where the ground state's bands lie at or near their edges, and where its own levels pointed to a narrower gap. So a place that symmetry doesn't fix is usually taken from those bands, and is only rough.", "Coordinates of k are in the reciprocal axes of the conventional cell."], "values": {"band_gap_eV": 2.29, "gap_type": "indirect", "valence_top_at": "near k = (0, 0.25, 0.5)", "conduction_bottom_at": "zone-boundary point k = (0.5, 0.5, −0.5)", "least_direct_gap_eV": 2.34, "least_direct_gap_at": "near k = (0.5, 0.48, −0.5)", "band_gap_with_spin_orbit_eV": 2.3}, "structure": {"cell": {"a": 7.322, "b": 5.838, "c": 14.363, "beta": 98.25}, "sites": [["C", "2a", 0.0092, 0, 0.2357], ["C", "2a", 0.0748, 0.4458, 0.8403], ["C", "2a", 0.0967, 0.8952, 0.4032], ["C", "2a", 0.0977, 0.0478, 0.3267], ["C", "2a", 0.1711, 0.3772, 0.928], ["C", "2a", 0.1767, 0.5193, 0.0074], ["C", "2a", 0.189, 0.9989, 0.4839], ["C", "2a", 0.1933, 0.2497, 0.359], ["C", "2a", 0.2121, 0.902, 0.5734], ["C", "2a", 0.2521, 0.2267, 0.4556], ["C", "2a", 0.2652, 0.4493, 0.0946], ["C", "2a", 0.2585, 0.1621, 0.9382], ["C", "2a", 0.2997, 0.9927, 0.6575], ["C", "2a", 0.3495, 0.2362, 0.1015], ["C", "2a", 0.3486, 0.0916, 0.025], ["C", "2a", 0.3517, 0.3883, 0.5131], ["C", "2a", 0.3877, 0.204, 0.673], ["C", "2a", 0.4119, 0.378, 0.6095], ["H", "2a", 0.0327, 0.7281, 0.3994], ["H", "2a", 0.1092, 0.6845, 1], ["H", "2a", 0.1524, 0.7328, 0.5776], ["H", "2a", 0.2164, 0.3973, 0.3168], ["H", "2a", 0.253, 0.0501, 0.8777], ["H", "2a", 0.2681, 0.5573, 0.1562], ["H", "2a", 0.2994, 0.8839, 0.7188], ["H", "2a", 0.3861, 0.5439, 0.4779], ["H", "2a", 0.4171, 0.927, 0.034], ["H", "2a", 0.4458, 0.2399, 0.7455], ["H", "2a", 0.488, 0.5265, 0.6393], ["F", "2a", 0.4366, 0.1662, 0.1856]], "relaxed_in": "r²SCAN+rVV10", "starting_structure": "a measured one from the Crystallography Open Database"}, "ground_state": {"method": "r²SCAN+rVV10", "program": "dft", "energy_above_hull_meV_per_atom": 279, "band_gap_eV": 1.76, "magnetic_order": "none"}, "notes_on_the_results": {"notes": ["The gap with spin–orbit coupling is HSE06's, plus the 0.01 eV that the coupling adds to the gap in r²SCAN on this structure.", "The remaining notes are on the crystal's structure and ground state.", "Its volume ends 6% smaller than in the measured structure from which it began. The calculation leaves out thermal and zero-point expansion."]}, "run_times": {"this_property": ["HSE06 single point with band energies (60 atoms, 18 k-points, bands at 9 k-points): 65 s on 32 vCPUs (Intel Xeon).", "r²SCAN single point, 2 runs (60 atoms): 7 s (18 k-points) and 34 s (64 k-points) on 16 vCPUs (Intel Xeon).", "r²SCAN single point with band energies, 4 runs (60 atoms, 18 k-points): from 23 s (bands at 21 k-points) to 99 s (bands at 89 k-points) on 16 vCPUs (Intel Xeon), summing to 3.9 min.", "r²SCAN+SOC single point with band energies (60 atoms, 18 k-points, with a search for the band edges over many further k-points): 2.2 min on 16 vCPUs (Intel Xeon).", "Together these used 2.4 vCPU-hours.", "Of these, the runs added for a study of the band edges with spin–orbit coupling (methods run: r²SCAN, r²SCAN+SOC) used 1.8 vCPU-hours.", "A calculation may also rest on runs that weren't added for it."]}}